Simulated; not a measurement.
{"formula": "Sr2GdTaO6", "space_group": "P2_1/c", "property": "orbital make-up of the electronic states", "method": {"name": "r²SCAN, with Löwdin's projections of the states", "program": "our DFT code", "known_error": "In our tests on 61 crystals, our DFT code and VASP agreed within 0.05 eV on a centre and 1 point on a share nine times in ten, but another choice of orbitals often changes a share by 10 to 60% of itself, and typically moves a centre by 0.1 eV, or by 0.3 for an early metal's d and 0.7 for a metal's p."}, "notes": ["Our DFT code projects the states on free atoms' orbitals, made orthogonal by Löwdin's method, and our own script averages over energy, so counts and shares are approximate.", "A shell's centre is the mean energy of the middle 80% of its filled states, over all its element's atoms, and its marks are the means around their 10% and 90% points. Its count includes its share of the bonds, so a formally empty shell has one too.", "What a shell has below the lowest energy that is counted, as in the 2s bands of N, O and F, is left out, so its count can be short.", "r²SCAN puts Gd's filled 4f states about 3 eV too high, and its empty ones too low.", "Energies are from the valence-band top, and states are counted down to −12 eV. A shell may have gaps between its marks, so its centre is a mean and needn't be a level. Weight in a distant band can pull a mark far out, and the centre too.", "The shares of the highest filled and the lowest empty state are means over any states that are degenerate with them. Those within 0.3 eV can differ, since a flatter band nearby can outweigh that state.", "The rest of the states lies in shells that aren't named, such as most elements' outer s, or in no orbital, as between the atoms. Most metals' empty p shells aren't projected on, so their neighbours' counts and shares take in part of that weight.", "The empty d shell of Sr is projected on for the shares, and not for the counts.", "The d shells of Sr and Gd are wide enough to take in part of the neighbours' states, so their weight in the filled states can be too high.", "These states are calculated without spin–orbit coupling, which would split Gd 4f and Ta 5d.", "The remaining notes are on the crystal's structure and ground state.", "In a wide-gap oxide of Ti, V, Nb, Ta, Mo or W, the gap in r²SCAN is typically 0 to 15% below the measured edge of absorption, by our tests.", "r²SCAN can choose the wrong magnetic order, or give one to a crystal that really has none."], "caution": "The crystal's structure or ground state is in some doubt; see the notes after the results.", "values": {"filled_shells": {"Gd 5d": {"electrons_per_atom": 1.3, "centre_eV": -2.36, "lower_mark_eV": -3.8, "upper_mark_eV": -0.9}, "Gd 4f": {"electrons_per_atom": 7.1, "centre_eV": -1.75, "lower_mark_eV": -2.3, "upper_mark_eV": -0.9}, "Ta 5d": {"electrons_per_atom": 2.3, "centre_eV": -3.27, "lower_mark_eV": -3.8, "upper_mark_eV": -2.4}, "O 2p": {"electrons_per_atom": 5.0, "centre_eV": -1.73, "lower_mark_eV": -3.5, "upper_mark_eV": -0.4}}, "shares_within_0.3_eV_of_the_valence_band_top_percent": {"O 2p": 86, "Gd 4f": 9, "Sr 4d": 1, "Gd 5d": 1, "the rest": 2}, "shares_within_0.3_eV_of_the_conduction_band_bottom_percent": {"Ta 5d": 55, "Gd 5d": 29, "Sr 4d": 7, "O 2p": 7, "the rest": 2}, "shares_of_the_highest_filled_state_percent": {"O 2p": 82, "Gd 4f": 15, "Sr 4d": 1, "the rest": 2}, "shares_of_the_lowest_empty_state_percent": {"Ta 5d": 54, "Gd 5d": 33, "Sr 4d": 7, "O 2p": 5, "the rest": 2}, "other_spins_edge_below_the_valence_band_top_eV": 0.23, "other_spins_edge_above_the_conduction_band_bottom_eV": 0.22, "top_and_bottom_have_opposite_spins": false}, "structure": {"cell": {"a": 5.831, "b": 5.932, "c": 10.119, "beta": 124.95}, "sites": [["Sr", "4e", 0.259, 0.0398, 0.7494], ["Gd", "2a", 0, 0, 0], ["Ta", "2d", 0.5, 0, 0.5], ["O", "4e", 0.1819, 0.0278, 0.2679], ["O", "4e", 0.2697, 0.6929, 0.0434], ["O", "4e", 0.3588, 0.2261, 0.0484]], "relaxed_in": "r²SCAN", "starting_structure": "a calculated one from the Materials Project"}, "ground_state": {"method": "r²SCAN", "program": "our DFT code", "energy_above_hull_meV_per_atom": 0, "magnetic_order": "ferromagnetic", "kind_of_order_is_decided_in_this_method": false}, "notes_on_the_results": {"notes": ["The remaining notes are on the crystal's structure and ground state.", "The magnetic order is undecided, since the lowest states are too close to rank with confidence.", "The gap depends on the order: in r²SCAN and on the same k-points, another state, with opposed spins and no net moment, has a gap that is 0.14 eV wider."]}, "run_times": {"this_property": ["Our DFT code, r²SCAN single point with density of states, 2 runs (20 atoms, 75 k-points, 700-point k-mesh for the density of states, spin-polarised): 2.2 to 3.5 min each on 16 vCPUs (Intel Xeon).", "Of these, the runs added for the analysis of the shells (methods run: r²SCAN) used 35 vCPU-minutes.", "Of these, the runs added for the analysis of the band edges (methods run: r²SCAN) used 56 vCPU-minutes.", "A calculation may also rest on runs that weren't added for it."]}}